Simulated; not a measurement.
{"step": "HCHO* → HCO* + H*", "face": "ε-TaN(10-11)", "about": "Part of a network of reactions for the thermal atomic layer deposition of TaN on itself. The slab was cut from the crystal at rev-vdW-DF2's lattice (a = 5.210, c = 2.913 Å), and is 9.2 Å thick, with its lowest 58% of atoms held and N outermost. In rev-vdW-DF2 it had the lowest surface energy of 12 endings with the film's own formula, of 4 low-index faces that aren't polar, each in its smallest cell. In rev-vdW-DF2's tests of this slab with Cl, CO and an adatom, a finer k-mesh than the energies' moved an energy of adsorption by up to 0.02 eV (0.7%), a wider cell (where the site was the same) by 0.006 eV (0.3%), and more held layers by 0.03 eV (1.1%), where the percentages are of those energies' mean size. Vibrations are taken on a rigid slab, so by the reduced mass the stretch of a bond to one of its N, other than H's, can be a quarter or more too low. The film is taken to be this form of the crystal, though it may grow in another, or be amorphous.", "method": "Plane-wave PAW DFT in our DFT code. rev-vdW-DF2 made the structures and vibrations, from starts that learned potentials proposed, and r²SCAN+rVV10, optB88-vdW and RPBE are single points on those structures. optB88-vdW is close kin to rev-vdW-DF2, so their agreement shows little, and RPBE has no dispersion, so it binds large fragments too weakly. A star marks what is adsorbed. Each fragment is alone in its cell on a clean face, where a film that grows is crowded and rough. Energies are electronic, with no zero-point energy unless they say so. The slab is Ta48N48, with its lowest 56 atoms held, in a cell of 1.12 nm² by 25 Å, with a dipole correction. Its k-mesh is 2×2 shifted for structures and 3×3 shifted for energies, which are extrapolated from a Gaussian smearing of 0.2 eV. Each energy had a search for lower electronic states. rev-vdW-DF2's also tested for a magnet, and the other methods have spin only where it found one. Wavenumbers are with the slab held still, so by the reduced mass the stretch of a bond to one of its atoms is too low, by up to about half where that atom is much the lighter. Reactants and products are each at their lowest found, and apart, from runs that aren't among those timed here. Free molecules and solids were relaxed in rev-vdW-DF2 too, in cells and meshes of their own, and each method has one cutoff for them and the slab. Atoms count as bonded within 1.22 times the sum of their covalent radii plus 0.1 Å, and hollows of different stacking aren't told apart.", "search": "The learned potential PET-MAD began 18 scans and 40 guesses with the bonds half made, and refined the lowest, which it also tried at 24 other places. Another learned potential climbed from 32 copies of the lowest tops. DFT tried 3 of the lowest paths, and a lower one may exist. Moves between sites and conformers are taken to be faster than the step. One calculator jumped between all these structures, which is the likely cause of any warning on its trajectory's energy.", "known_errors": ["Against 15 barriers of small molecules on Ru, Rh, Ir and NiAl, derived from measurements (three are those of functionals that match molecular beams, one of them RPBE), the mean absolute error was 0.41 eV (46% of the mean size) in rev-vdW-DF2, 0.50 (55%) in r²SCAN+rVV10, 0.35 (39%) in optB88-vdW and 0.16 (18%) in RPBE. On average rev-vdW-DF2 put the 7 from the gas 0.56 eV (77%) too low, the 5 splittings on the surface 0.29 eV (31%) too low and the 3 recombinations 0.28 eV (22%) too high. In rev-vdW-DF2, 29 differences between them of over 0.2 eV (0.87 on average) were 58% off, and 86% had the right sign. So rev-vdW-DF2 missed our pass mark (0.2 eV and 25%, with differences under 50% off and 85% right in sign). RPBE met it. Trends between faces are barely tested. No measured case had a halogen, a precursor or a large ligand, or was on Mo or a silicide.", "A random 162 steps were searched again on PET-MAD alone, about three times as hard and from another seed. In rev-vdW-DF2 its top was over 0.1 eV lower (about 14% of a typical barrier) in 24, and that much higher in 11. Only 10 of the lower ones were converged saddles that lead to the products, and those were at most 0.5 eV lower.", "As a test of the program alone, VASP made r²SCAN+rVV10 single points on the same structures for 1099 steps of smaller fragments without spin. Its barriers differed from our DFT code's by a mean 0.004 eV (0.6% of their mean size), and by at most 0.03."], "outcome": "The top is a saddle that was converged on DFT's forces, with a negative curvature along its mode. DFT relaxations from its two sides gave the structures before and after it. Those could stop at 0.05 eV/Å, so either may be a shelf and no true minimum.", "top_above_the_reactants_eV": {"rev-vdW-DF2": 0.63, "r²SCAN+rVV10": 0.68, "optB88-vdW": 0.63, "RPBE": 0.71, "range": "0.08 eV, 12% of their mean size (0.05 eV without RPBE)"}, "top_above_the_free_molecule_eV": {"rev-vdW-DF2": -2.57, "r²SCAN+rVV10": -2.87, "optB88-vdW": -2.58, "RPBE": -1.68, "range": "1.19 eV, 49% of their mean size (0.30 eV without RPBE)", "signs": "agree"}, "reaction_energy_eV": {"rev-vdW-DF2": -0.71, "r²SCAN+rVV10": -0.78, "optB88-vdW": -0.71, "RPBE": -0.6, "range": "0.18 eV, 26% of their mean size (0.07 eV without RPBE)", "signs": "agree"}, "rates": {"about": "By transition-state theory, at kT/h over the highest in free energy of the top and the two sides, with no tunnelling, diffusion or count of equivalent paths. Where two fragments meet, a constant is per site, and is to be multiplied by both coverages. The adsorbate's atoms vibrate harmonically on a rigid slab, with imaginary modes and those under 50 cm⁻¹ raised to that, which understates the entropy of what is loosely bound.", "°C": [200, 300, 400], "forward": {"rev-vdW-DF2_zero_point_change_to_the_top_eV": -0.13, "rev-vdW-DF2_prefactor_over_the_top_at_300_°C_per_s": "4.4e+12", "log10_rate_constant_per_s": {"rev-vdW-DF2": [7.3, 8.3, 9.0], "r²SCAN+rVV10": [6.8, 7.8, 8.6], "optB88-vdW": [7.3, 8.3, 9.0], "RPBE": [6.4, 7.5, 8.3], "range": [0.9, 0.8, 0.7], "range_without_RPBE": [0.5, 0.5, 0.4]}}, "backward": {"rev-vdW-DF2_zero_point_change_to_the_top_eV": -0.03, "rev-vdW-DF2_prefactor_over_the_top_at_300_°C_per_s": "8.1e+12", "log10_rate_constant_per_s": {"rev-vdW-DF2": [-1.0, 1.5, 3.2], "r²SCAN+rVV10": [-2.3, 0.4, 2.3], "optB88-vdW": [-1.0, 1.5, 3.2], "RPBE": [-0.8, 1.6, 3.3], "range": [1.5, 1.2, 1.0], "range_without_RPBE": [1.3, 1.1, 0.9]}}, "from_the_gas": {"about": "Of an ideal gas that is trapped at every collision, and then either leaves or takes this step, on 15 sites a nm².", "collisions_per_site_and_s_at_10_Pa": [15000.0, 13000.0, 12000.0], "log10_chance_per_collision": {"rev-vdW-DF2": [0.0, 0.0, 0.0], "r²SCAN+rVV10": [0.0, 0.0, 0.0], "optB88-vdW": [0.0, 0.0, 0.0], "RPBE": [0.0, 0.0, 0.0], "range": [0.0, 0.0, 0.0], "range_without_RPBE": [0.0, 0.0, 0.0]}}}, "in_rev-vdW-DF2": {"apart": {"HCHO*": "C to 2 Ta; O to 2 Ta", "HCO*": "C to 3 Ta; O to 2 Ta", "H*": "H to 2 Ta"}, "along_the_path": {"before": {"eV_against_the_top_on_the_structures_mesh": -0.54, "parting_C1–H2_Å": 1.12, "bonded": "C to 2 Ta; O to 2 Ta"}, "top": {"eV_against_the_top_on_the_structures_mesh": 0.0, "parting_C1–H2_Å": 1.71, "bonded": "C to 2 Ta; H to 1 Ta; O to 2 Ta"}, "after": {"eV_against_the_top_on_the_structures_mesh": -0.33, "parting_C1–H2_Å": 2.77, "bonded": "C to 3 Ta; H to 1 Ta; O to 2 Ta"}}, "at_the_top": {"bonds_to_the_slab_Å": {"C1–Ta(s)": [2.26, 2.33], "H2–Ta(s)": [1.85], "O4–Ta(s)": [2.11, 2.12]}, "own_bonds_Å": {"C1–H3": 1.1, "C1–O4": 1.41}, "bader_charge_e": -1.34, "bader_charges_e": {"C1": -0.03, "H2": -0.26, "H3": 0.07, "O4": -1.11}, "work_function_eV": {"clean": 4.28, "with_it": 4.38}, "d_band_centre_of_the_bonded_atoms_when_clean_eV": 0.94, "largest_move_of_a_slab_atom_Å": 0.18, "wavenumbers_cm-1": "780i 253 345 419 469 528 764 939 1006 1187 1610 2969", "structure_Å": "C1 0.00 0.00 0.82; H2 -0.19 1.65 1.22; H3 -0.18 -0.19 1.89; O4 1.38 0.17 0.57; Ta(s) -1.45 -0.72 -0.76; Ta(s) 0.60 1.86 -0.45; Ta(s) 1.96 -0.77 -1.22"}}, "notes": ["No barrier was sought between the gas and its adsorbed state."], "run_times": ["a search for a fragment's poses with the learned potential PET-MAD (100 atoms): 267 s on 16 vCPUs (AMD EPYC).", "a search for a step's saddles with the learned potential PET-MAD (100 atoms): 789 s on 16 vCPUs (Intel Xeon).", "rev-vdW-DF2 search for a saddle and its ends in our DFT code, with the learned potential PET-MAD choosing the steps (100 atoms): 1,317 s on 16 vCPUs (AMD EPYC).", "rev-vdW-DF2 relaxation of a slab in our DFT code (96 atoms): 72 s on 16 vCPUs (AMD EPYC).", "rev-vdW-DF2 single point on a slab in our DFT code, with a search for lower electronic states, 3 runs (96 to 100 atoms): 51 to 1,028 s each on 16 vCPUs (AMD EPYC, Intel Xeon).", "r²SCAN+rVV10 single point on a slab in our DFT code, with a search for lower electronic states, 2 runs (96 to 100 atoms): 233 to 514 s each on 16 vCPUs (AMD EPYC, Intel Xeon).", "optB88-vdW single point on a slab in our DFT code, with a search for lower electronic states, 2 runs (96 to 100 atoms): 78 to 178 s each on 16 vCPUs (AMD EPYC, Intel Xeon).", "RPBE single point on a slab in our DFT code, with a search for lower electronic states, 2 runs (96 to 100 atoms): 96 to 153 s each on 16 vCPUs (AMD EPYC, Intel Xeon).", "searches for saddles and their ends with a learned potential, and not DFT (100 atoms): 28 s on one shared H100.", "rev-vdW-DF2 force constants of an adsorbate by finite differences in our DFT code (100 atoms): 676 s on 16 vCPUs (AMD EPYC)."]}